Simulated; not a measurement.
{"formula": "Na3MoO4Cl", "space_group": "P4/nmm", "property": "relaxed structure and ground state", "method": {"name": "revPBE", "program": "dft", "in_general": "The crystal is relaxed with density functional theory in a plane-wave PAW code, using revPBE, a GGA functional, with spin. DFT starts from a learned potential's guess (PET-MAD or PET-OMat) where that lies near the starting structure, and from the starting structure too where the guess goes far. A few collinear magnetic orders are tried wherever a moment survives, and the relaxation keeps the starting symmetry unless such an order lowers it. All this is at 0 K, for perfectly ordered crystals, without zero-point energy, spin–orbit coupling, a Hubbard U or long-range dispersion forces."}, "structure": {"origin_choice": 2, "cell": {"a": 7.739, "c": 5.512}, "sites": [["Na", "2c", 0.25, 0.25, 0.3717], ["Na", "4d", 0, 0, 0], ["Mo", "2b", 0.75, 0.25, 0.5], ["O", "8i", 0.25, 0.5645, 0.3068], ["Cl", "2c", 0.25, 0.25, 0.8562]], "relaxed_in": "revPBE", "starting_structure": "a measured one from the Crystallography Open Database", "before_relaxation": {"space_group": "P4/nmm", "origin_choice": 2, "cell": {"a": 7.494, "c": 5.341}, "sites": [["Na", "2c", 0.25, 0.25, 0.3642], ["Na", "4d", 0, 0, 0], ["Mo", "2b", 0.75, 0.25, 0.5], ["O", "8i", 0.25, 0.5616, 0.3025], ["Cl", "2c", 0.25, 0.25, 0.8478]]}}, "values": {"volume_Å3_per_atom": 18.34, "density_g_per_cm3": 2.66, "formation_energy_eV_per_atom": -1.966, "band_gap_eV": 4.33, "least_direct_gap_eV": 4.35, "magnetic_order": "none"}, "measured": ["Measured at an unlisted temperature: a = 7.494 Å and c = 5.341 Å (Han et al., Journal of Solid State Chemistry, 2016; COD 1561543). The relaxed volume is 10.1% larger. In the measured cell, the relaxed fractional coordinates put every atom within 0.05 Å of its measured place."], "notes_on_the_results": {"notes": ["Relaxed Na₃MoO₄Cl: space group P4/nmm, 18 atoms in the primitive cell, 18.34 Å³ per atom, 2.66 g/cm³", "Neighbours: Na1 has 4 O at 2.46 Å and 2 Cl at 2.67 and 2.84 Å [NaO₄Cl₂ octahedron, angles 82 to 98°]. Na2 has 4 O at 2.62 Å and 2 Cl at 2.85 Å [NaO₄Cl₂ octahedron, angles 79 to 101°]. Mo has 4 O at 1.79 Å [MoO₄ tetrahedron]. O has 1 Mo at 1.79 Å and 3 Na (1 at 2.46 and 2 at 2.62 Å). Cl has 6 Na (1 at 2.67, 1 at 2.84 and 4 at 2.85 Å). The shortest Na–Na distance is 3.42 Å and Na–Mo 3.88 Å.", "Formation energy: −1.966 eV per atom, from bcc Na (space group Im-3m), bcc Mo (space group Im-3m), O₂ molecules and Cl₂ molecules.", "Magnetism: no moments survive from a start with parallel spins.", "Band gap (revPBE): 4.33 eV, indirect, from A to Γ. The least direct gap is 4.35 eV, at Γ."]}, "run_times": {"this_calculation": ["revPBE single point, 2 runs (18 atoms): 8 s (45 k-points, spin-polarised) and 8 s (175 k-points) on 4 vCPUs (AMD EPYC).", "revPBE relaxation (18 atoms, 45 k-points, 6 steps): 9 s on 4 vCPUs (AMD EPYC).", "revPBE single point with band energies, 2 runs (18 atoms, 36 k-points): 7 s (bands at 23 k-points) and 10 s (bands at 39 k-points) on 4 vCPUs (AMD EPYC).", "Together these used 2.8 vCPU-minutes."]}}